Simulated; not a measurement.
{"material": "amorphous SiO₂/largely crystalline HfO₂ with an oxide layer of 50% Ba and 50% Yb", "family": "dipole layers between amorphous silica and largely crystalline hafnia", "design": {"dopant": "Ba", "codopant": "Yb", "share": 50}, "added_cations_1e14_per_cm2": {"Ba": 3.63, "Yb": 3.63}, "method": "Learned potentials made this structure. NEP89 quenched the two films, and PET-MAD relaxed them, and then, with every mass set to 25 u, melted the middle of the stack at 5000 K, held it at 3200 K for 4.5 ps, cooled it to 1400 K in 9 ps and then to 100 K, and relaxed it. r²SCAN in VASP at 420 eV (PAW, Γ point, dipole correction) then relaxed it for up to 12 steps, towards 0.12 eV/Å. Atoms tagged 0 stayed where the potentials put them, and those tagged 2 moved as one body. A threshold shift is the vacuum step of a blank, which is the same stack with a layer of HfO₂, less this stack's. The learned potential is poor for open 4f shells, so it melted Lu in place of Yb, and only the DFT relaxation tells the two apart. There Yb is trivalent, with its 4f electrons held in the core, so their levels are left out of the gap. Our DFT code has no PAW file of Eu, Gd or Yb with 4f in the core, so VASP calculated these cells. The undoped ones are our DFT code's.", "check_against_measurements": "This method missed its check: for six elements, differences between mean shifts were 0.32 V off, where 0.25 was allowed and predicting no change gives 0.44. That supports a large change's direction, and not its size. The other quantities are unchecked. No measured shift was compared for Ba. No measured shift was compared for Yb.", "limits": "There is no silicon channel, gate metal or fixed charge, and the layer was put at the interface by hand. The potentials have no explicit long-range electrostatics. PET-MAD's energies favour large dipoles more than r²SCAN's do, so it probably exaggerates differences between layers. The slab's free faces can set its gap. The melt's height is fixed by an assumed volume for each oxide, which the added thickness mostly repeats.", "note": "This is one small glass. Its step scatters from glass to glass by 0.6 to 1.2 V, depending on the layer, so only the mean of many is a prediction. A state's shares are of its weight inside VASP's PAW spheres, and another division would give other shares.", "zero_of_the_shifts": "The blank only adds HfO₂ to HfO₂, which should shift nothing, yet its vacuum step lies 0.26 ± 0.05 V from that of the stack with no layer, for an unknown cause. So the zero of these shifts is unsure by about that much, and those from the blank were mostly more negative than the measured ones.", "threshold_shift_of_all_cells_V": {"mean": -0.922, "standard_error": 0.08, "cells": 127, "mean_from_the_stack_with_no_layer": -0.654}, "r2SCAN": {"vacuum_step_hafnia_less_silica_eV": -0.255, "slab_gap_eV": 3.967, "highest_filled_state_shares": {"Si": 0.0, "O": 0.87, "Hf": 0.02, "Ba": 0.01, "Yb": 0.1}, "lowest_empty_state_shares": {"Si": 0.36, "O": 0.59, "Hf": 0.01, "Ba": 0.02, "Yb": 0.02}, "threshold_shift_V": -1.887, "largest_force_left_eV_per_angstrom": 0.357, "dopants": {"Ba": {"effective_coordination_number": 5.13, "oxygen_bond_angstrom": 2.68, "share_of_its_oxygens_on_Si": 0.79, "share_of_its_oxygens_on_Hf": 0.32}, "Yb": {"effective_coordination_number": 5.46, "oxygen_bond_angstrom": 2.211, "share_of_its_oxygens_on_Si": 0.53, "share_of_its_oxygens_on_Hf": 0.37}}, "Si_O_Si_bridges": 38, "oxygens_on_one_Si": 19, "O_O_bonds": 0}, "structure_from_the_learned_potentials": {"cell_angstrom": [10.5, 10.5, 30.0], "elements": "Si Si O O O Si O Si Si O O Si O O Si O O O O O O Si O O Si Si Si Si O O O Si O O O O Si O Si O O O O O Si O O O Si O O Si O Si O O Si O O O Si O Si O O O O O Si O Si O Hf O Hf O O O O O O O O O Hf Hf Hf Hf O O O O O O O Hf Hf Hf O O O O O Hf Hf O O O O Hf O Hf O O O Hf O Hf Hf O Hf O O Hf O O O O Hf Hf Hf O Hf O O O O O Hf O Hf O O O O O O O O O Ba O O Ba Yb Yb Ba Yb Ba O O Yb", "tags": "110100111011100001001011010000100110001000000011011111000101111100111011111111111121212121222112112221222221222212122122121212212121112121111222111111111111111111", "positions_angstrom": [[10.173, 9.1, 15.924], [5.666, 7.512, 9.74], [6.332, 1.3, 5.477], [7.306, 3.152, 15.236], [5.314, 8.679, 8.685], [4.929, 1.329, 6.331], [5.032, 1.969, 11.785], [8.417, 5.053, 10.393], [1.442, 1.207, 13.206], [9.841, 3.925, 7.204], [5.773, 4.103, 17.131], [3.736, 2.919, 12.176], [0.399, 4.164, 11.557], [1.359, 10.039, 5.724], [8.41, 9.022, 7.671], [3.289, 8.158, 5.904], [5.456, 6.79, 6.7], [9.734, 5.946, 10.175], [3.045, 9.826, 7.917], [9.927, 9.384, 7.242], [4.455, 6.564, 10.278], [8.284, 3.799, 7.666], [2.734, 2.959, 10.83], [6.784, 0.299, 10.702], [10.483, 0.13, 6.369], [8.239, 9.373, 13.798], [7.74, 1.018, 6.251], [6.879, 6.454, 7.395], [4.402, 2.863, 6.411], [0.426, 1.409, 7.239], [0.653, 1.643, 11.752], [3.821, 6.833, 6.683], [3.861, 0.31, 5.641], [5.553, 0.99, 16.8], [9.241, 8.126, 16.854], [8.003, 7.577, 7.066], [0.567, 2.962, 7.63], [3.082, 6.84, 8.161], [1.126, 2.884, 10.787], [7.867, 2.301, 7.238], [8.279, 9.181, 9.263], [9.19, 0.723, 5.498], [6.716, 6.516, 9.014], [3.444, 5.372, 6.057], [4.472, 10.071, 8.69], [1.948, 3.514, 7.056], [8.164, 5.391, 16.547], [4.217, 0.003, 10.203], [2.856, 9.693, 6.286], [7.804, 0.31, 14.374], [7.688, 4.921, 11.738], [3.331, 5.778, 9.337], [6.535, 8.117, 10.943], [6.882, 4.499, 16.014], [8.104, 3.951, 9.258], [0.556, 2.949, 9.248], [3.469, 4.04, 7.006], [9.771, 8.94, 14.317], [7.447, 10.14, 7.033], [6.146, 5.809, 15.287], [4.154, 1.181, 17.537], [5.195, 9.871, 12.578], [0.645, 5.738, 11.099], [0.838, 6.798, 12.231], [3.98, 4.497, 8.511], [5.157, 0.792, 7.864], [1.938, 5.611, 10.096], [4.144, 4.346, 12.663], [5.267, 0.408, 11.405], [7.414, 4.981, 6.97], [7.59, 9.392, 10.754], [8.443, 9.34, 12.133], [7.659, 6.338, 20.412], [0.685, 10.293, 18.707], [7.626, 1.132, 20.296], [5.804, 5.334, 20.649], [7.637, 10.173, 18.603], [4.002, 4.979, 18.885], [7.356, 2.323, 18.739], [1.231, 8.754, 15.896], [9.35, 7.88, 20.774], [2.452, 2.584, 20.893], [2.38, 9.568, 24.514], [5.848, 7.866, 20.739], [2.378, 2.884, 22.989], [2.354, 3.892, 19.358], [5.878, 8.133, 22.994], [9.386, 8.985, 19.03], [4.128, 6.73, 22.508], [5.795, 2.562, 20.838], [9.38, 9.564, 24.519], [7.628, 9.252, 22.702], [2.378, 1.508, 24.461], [9.431, 5.343, 20.618], [4.001, 10.34, 18.568], [4.13, 0.219, 24.086], [2.296, 9.062, 19.244], [7.438, 7.27, 16.295], [2.379, 6.758, 24.464], [0.629, 9.252, 22.699], [0.632, 6.731, 22.507], [5.828, 8.214, 16.99], [0.628, 4.002, 22.696], [5.879, 2.885, 22.989], [7.63, 0.218, 24.087], [2.376, 4.317, 24.515], [7.627, 6.732, 22.508], [2.356, 5.331, 20.796], [4.128, 1.481, 22.505], [7.629, 5.468, 24.087], [0.631, 1.48, 22.503], [9.379, 2.884, 22.988], [7.629, 7.623, 18.803], [5.88, 4.313, 24.518], [5.843, 0.014, 20.407], [4.128, 5.468, 24.09], [7.63, 1.48, 22.504], [5.931, 8.928, 18.947], [0.63, 5.468, 24.086], [9.379, 6.755, 24.462], [0.592, 1.179, 20.335], [4.129, 4.002, 22.701], [0.685, 7.801, 18.912], [9.379, 8.134, 22.993], [2.4, 0.049, 20.63], [4.132, 9.254, 22.697], [9.379, 1.504, 24.457], [3.387, 7.606, 14.335], [2.38, 8.134, 22.992], [4.165, 1.136, 20.486], [0.63, 0.219, 24.085], [7.584, 4.878, 19.026], [4.106, 6.452, 20.428], [0.805, 5.016, 18.784], [5.878, 9.562, 24.523], [2.378, 7.883, 20.885], [9.38, 4.315, 24.516], [4.111, 2.352, 18.751], [5.889, 3.868, 19.136], [9.404, 2.507, 20.688], [0.594, 6.397, 20.39], [5.88, 1.502, 24.456], [7.63, 4.002, 22.699], [5.876, 6.753, 24.464], [9.365, 0.005, 20.441], [9.656, 0.031, 16.473], [7.353, 8.158, 14.442], [0.986, 2.414, 18.774], [0.491, 1.667, 14.422], [2.871, 1.29, 16.608], [4.315, 10.094, 14.776], [1.844, 10.155, 13.188], [2.861, 2.036, 13.261], [3.835, 6.397, 16.514], [1.507, 8.195, 13.726], [7.744, 1.359, 16.625], [5.343, 6.49, 12.965], [0.668, 1.492, 16.656], [8.621, 2.533, 13.172], [9.445, 2.618, 17.035], [3.958, 7.797, 18.862], [9.416, 3.792, 18.818]]}, "structure_after_r2SCAN": {"cell_angstrom": [10.5, 10.5, 30.0], "elements": "Si Si O O O Si O Si Si O O Si O O Si O O O O O O Si O O Si Si Si Si O O O Si O O O O Si O Si O O O O O Si O O O Si O O Si O Si O O Si O O O Si O Si O O O O O Si O Si O Hf O Hf O O O O O O O O O Hf Hf Hf Hf O O O O O O O Hf Hf Hf O O O O O Hf Hf O O O O Hf O Hf O O O Hf O Hf Hf O Hf O O Hf O O O O Hf Hf Hf O Hf O O O O O Hf O Hf O O O O O O O O O Ba O O Ba Yb Yb Ba Yb Ba O O Yb", "tags": "110100111011100001001011010000100110001000000011011111000101111100111011111111111121212121222112112221222221222212122122121212212121112121111222111111111111111111", "positions_angstrom": [[10.039, 8.94, 15.879], [5.659, 7.506, 9.735], [6.332, 1.3, 5.477], [7.089, 3.012, 15.132], [5.314, 8.679, 8.685], [4.929, 1.329, 6.331], [5.044, 2.009, 11.718], [8.43, 5.008, 10.421], [1.447, 1.175, 13.162], [9.841, 3.925, 7.204], [5.552, 3.944, 17.017], [3.73, 2.917, 12.127], [0.408, 4.127, 11.553], [1.359, 10.039, 5.724], [8.41, 9.022, 7.671], [3.289, 8.158, 5.904], [5.456, 6.79, 6.7], [9.729, 5.908, 10.161], [3.045, 9.826, 7.917], [9.927, 9.384, 7.242], [4.449, 6.558, 10.266], [8.284, 3.799, 7.666], [2.736, 2.949, 10.78], [6.766, 0.313, 10.618], [10.483, 0.13, 6.369], [8.143, 9.292, 13.766], [7.74, 1.018, 6.251], [6.879, 6.454, 7.395], [4.402, 2.863, 6.411], [0.426, 1.409, 7.239], [0.674, 1.587, 11.7], [3.821, 6.833, 6.683], [3.861, 0.31, 5.641], [5.375, 0.815, 16.715], [9.069, 7.965, 16.756], [8.003, 7.577, 7.066], [0.567, 2.962, 7.63], [3.082, 6.84, 8.161], [1.131, 2.85, 10.773], [7.867, 2.301, 7.238], [8.279, 9.181, 9.263], [9.19, 0.723, 5.498], [6.716, 6.516, 9.014], [3.444, 5.372, 6.057], [4.472, 10.071, 8.69], [1.948, 3.514, 7.056], [7.985, 5.228, 16.459], [4.192, 0.015, 10.194], [2.856, 9.693, 6.286], [7.702, 0.225, 14.352], [7.713, 4.869, 11.773], [3.324, 5.773, 9.34], [6.515, 8.124, 10.933], [6.69, 4.352, 15.93], [8.104, 3.951, 9.258], [0.556, 2.949, 9.248], [3.469, 4.04, 7.006], [9.677, 8.838, 14.257], [7.447, 10.14, 7.033], [5.977, 5.686, 15.217], [3.94, 0.953, 17.4], [5.244, 9.908, 12.538], [0.634, 5.696, 11.082], [0.77, 6.76, 12.217], [3.98, 4.497, 8.511], [5.157, 0.792, 7.864], [1.924, 5.606, 10.076], [4.09, 4.36, 12.607], [5.272, 0.446, 11.366], [7.414, 4.981, 6.97], [7.559, 9.402, 10.734], [8.394, 9.342, 12.114], [7.413, 6.061, 20.234], [0.432, 9.994, 18.612], [7.394, 0.842, 20.137], [5.559, 5.043, 20.487], [7.426, 9.899, 18.49], [3.757, 4.698, 18.747], [7.174, 2.07, 18.594], [1.099, 8.576, 15.87], [9.072, 7.577, 20.615], [2.205, 2.266, 20.731], [2.136, 9.223, 24.335], [5.623, 7.558, 20.562], [2.133, 2.539, 22.81], [2.123, 3.608, 19.228], [5.633, 7.788, 22.815], [9.162, 8.724, 18.924], [3.884, 6.384, 22.329], [5.565, 2.252, 20.674], [9.135, 9.219, 24.34], [7.383, 8.906, 22.522], [2.133, 1.163, 24.282], [9.198, 5.069, 20.425], [3.75, 10.085, 18.381], [3.886, -0.126, 23.907], [2.06, 8.768, 19.086], [7.262, 7.109, 16.251], [2.134, 6.413, 24.285], [0.384, 8.906, 22.519], [0.387, 6.385, 22.328], [5.605, 8.064, 16.822], [0.384, 3.656, 22.517], [5.634, 2.54, 22.81], [7.385, -0.128, 23.908], [2.131, 3.971, 24.336], [7.382, 6.386, 22.329], [2.12, 5.022, 20.656], [3.883, 1.135, 22.326], [7.384, 5.123, 23.908], [0.386, 1.134, 22.324], [9.134, 2.539, 22.809], [7.372, 7.341, 18.586], [5.635, 3.968, 24.339], [5.592, -0.274, 20.219], [3.883, 5.123, 23.91], [7.385, 1.135, 22.325], [5.694, 8.665, 18.792], [0.385, 5.122, 23.907], [9.134, 6.41, 24.282], [0.357, 0.882, 20.189], [3.884, 3.657, 22.521], [0.441, 7.521, 18.788], [9.134, 7.789, 22.814], [2.18, -0.261, 20.462], [3.887, 8.909, 22.518], [9.134, 1.159, 24.278], [3.299, 7.492, 14.23], [2.135, 7.789, 22.812], [3.922, 0.838, 20.323], [0.385, -0.126, 23.906], [7.343, 4.604, 18.887], [3.867, 6.158, 20.256], [0.597, 4.737, 18.629], [5.633, 9.217, 24.344], [2.148, 7.564, 20.708], [9.135, 3.969, 24.337], [3.879, 2.095, 18.624], [5.662, 3.594, 19.0], [9.172, 2.206, 20.537], [0.368, 6.094, 20.222], [5.635, 1.157, 24.277], [7.385, 3.657, 22.52], [5.631, 6.408, 24.284], [9.129, -0.279, 20.329], [9.521, -0.121, 16.387], [7.256, 8.065, 14.392], [0.747, 2.135, 18.637], [0.453, 1.662, 14.337], [2.688, 1.106, 16.432], [4.306, 9.878, 14.726], [1.829, 10.117, 13.205], [2.859, 2.011, 13.193], [3.625, 6.116, 16.353], [1.407, 8.148, 13.686], [7.568, 1.194, 16.489], [5.328, 6.471, 12.915], [0.5, 1.353, 16.534], [8.623, 2.52, 13.229], [9.256, 2.482, 16.809], [3.737, 7.525, 18.704], [9.178, 3.532, 18.682]]}, "run_times": ["melt and quench of 2 cells with the learned potential PET-MAD, 64 runs (162 atoms): 2,030 to 5,521 s each on 4 vCPUs (AMD EPYC, Intel Xeon).", "r²SCAN relaxation in VASP, 128 runs (162 atoms): 865 to 6,816 s each on 16 vCPUs (AMD EPYC, Intel Xeon).", "HSE06 single point in VASP, 4 runs (162 atoms): 1,138 to 2,024 s each on 16 vCPUs (AMD EPYC, Intel Xeon)."]}